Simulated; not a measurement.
{"formula": "La3SbO3", "space_group": "C2/m", "property": "electric field gradients and quadrupole couplings", "method": {"name": "r²SCAN", "program": "dft", "known_error": "In our tests on 74 crystals, 83 quadrupole couplings of various elements lay typically 10% from the measured ones, and within 25% four times in five, though small ones can be far off."}, "notes": ["The gradients are for atoms at rest. Vzz is the tensor's principal value of largest size. A coupling is the size of eQVzz/h, for the isotope's tabulated quadrupole moment Q (Stone, IAEA, INDC(NDS)-0833, 2021). A site's number counts its element's sites in the structure's order.", "Spin–orbit coupling is left out, which can move the gradients at and beside Sb. In our tests it moved some heavy elements' by next to nothing, and Bi's in Bi₂Se₃ by over half."], "values": {"sites": {"La1": {"Vzz_1e21_V_per_m2": 11.6, "asymmetry": 0.63, "isotope": "139La", "quadrupole_coupling_size_MHz": 57.9, "highest_NQR_line_MHz": 11.9}, "La2": {"Vzz_1e21_V_per_m2": 17.9, "asymmetry": 0.1, "isotope": "139La", "quadrupole_coupling_size_MHz": 89.1, "highest_NQR_line_MHz": 19.1}, "La3": {"Vzz_1e21_V_per_m2": 23.2, "asymmetry": 0.47, "isotope": "139La", "quadrupole_coupling_size_MHz": 115, "highest_NQR_line_MHz": 24.2}, "Sb": {"Vzz_1e21_V_per_m2": 3.7, "asymmetry": 0.28, "Vzz_axis": "at 68° to its shortest bond (to La)", "isotope": "121Sb", "quadrupole_coupling_size_MHz": 48.6, "highest_NQR_line_MHz": 14.4}, "O1": {"Vzz_1e21_V_per_m2": 2.55, "asymmetry": 0.19, "isotope": "17O", "quadrupole_coupling_size_MHz": 1.58, "highest_NQR_line_MHz": 0.469}, "O2": {"Vzz_1e21_V_per_m2": -1.11, "asymmetry": 0.6, "isotope": "17O", "quadrupole_coupling_size_MHz": 0.685, "highest_NQR_line_MHz": 0.194}, "O3": {"Vzz_1e21_V_per_m2": 1.68, "asymmetry": 0.13, "isotope": "17O", "quadrupole_coupling_size_MHz": 1.04, "highest_NQR_line_MHz": 0.311}}}, "structure": {"cell": {"a": 13.896, "b": 4.123, "c": 12.378, "beta": 118.66}, "sites": [["La", "4i", 0.1192, 0, 0.4443], ["La", "4i", 0.128, 0, 0.8989], ["La", "4i", 0.3463, 0, 0.7934], ["Sb", "4i", 0.377, 0, 0.3171], ["O", "4i", 0.0639, 0, 0.2022], ["O", "4i", 0.3105, 0, 0.5891], ["O", "4i", 0.3393, 0, 0.9883]], "relaxed_in": "r²SCAN", "starting_structure": "a measured one from the Crystallography Open Database"}, "ground_state": {"method": "r²SCAN", "program": "dft", "energy_above_hull_meV_per_atom": 0, "magnetic_order": "none"}, "notes_on_the_results": {"notes": ["By Löwdin's projections, Sb's p orbital along the axis of Vzz holds 1.34 electrons, and the two across it 1.34 each on average. These counts move charge from anions to cations, so they compare only between sites with like neighbours, and to about 0.03 electron. So small an imbalance says little about the gradient.", "The remaining notes are on the crystal's structure and ground state.", "At its size, the gap in r²SCAN is typically 20 to 40% too narrow, by our tests, and can be under half the real one."]}, "run_times": {"this_property": ["r²SCAN single point with electric field gradients (14 atoms, 135 k-points): 11 s on 16 vCPUs (AMD EPYC).", "r²SCAN single point (14 atoms, 135 k-points): 9 s on 16 vCPUs (AMD EPYC).", "Together these used 5.3 vCPU-minutes."]}}